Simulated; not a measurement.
{"formula": "Ce3CuSnS7", "space_group": "P6_3", "property": "band gap", "method": {"name": "HSE06, without phonons or spin–orbit coupling", "program": "dft", "known_error": "We have no test on such magnets, and in our tests on 44 magnetic insulators of 3d metals HSE06 missed the measured gap by 0.7 eV on average."}, "notes": ["The least direct gap is taken within one spin.", "HSE06's band edges were sought on its k-mesh, at points where the ground state's bands lie at or near their edges, and where its own levels pointed to a narrower gap. So a place that symmetry doesn't fix is usually taken from those bands, and is only rough.", "Spin–orbit coupling, which is left out, splits a partly filled f shell, and may change this gap markedly.", "Coordinates of k are in the reciprocal axes of the conventional cell.", "The remaining notes are on the crystal's structure and ground state.", "r²SCAN leaves the 4f electron of trivalent Ce at the Fermi level, which can make an insulator a metal. A partly filled 4f shell has several states in r²SCAN, and a calculation can end in one that is up to 0.1 eV per atom above the lowest.", "r²SCAN can choose the wrong magnetic order, or give one to a crystal that really has none."], "caution": "The crystal's structure or ground state is in some doubt; see the notes after the results.", "values": {"band_gap_eV": 2.77, "gap_type": "indirect, but nearly direct", "valence_top_at": "near k = (0, 0, 0.25)", "conduction_bottom_at": "near k = (0, 0, 0.34)", "least_direct_gap_eV": 2.79, "least_direct_gap_at": "near k = (0, 0, 0.34)", "band_gap_with_spin_orbit_eV": null}, "structure": {"cell": {"a": 10.198, "c": 6.165}, "sites": [["Ce", "6c", 0.1392, 0.3579, 0], ["Cu", "2a", 0, 0, 0.0661], ["Sn", "2b", "1/3", "2/3", 0.4273], ["S", "2b", "1/3", "2/3", 0.8114], ["S", "6c", 0.089, 0.5713, 0.261], ["S", "6c", 0.0998, 0.2509, 0.5462]], "relaxed_in": "r²SCAN", "starting_structure": "a calculated one from the Materials Project"}, "ground_state": {"method": "r²SCAN", "program": "dft", "energy_above_hull_meV_per_atom": 0, "band_gap_eV": 0.85, "band_gap_with_spin_orbit_eV": 0.82, "magnetic_order": "ferromagnetic", "kind_of_order_is_decided_in_this_method": false}, "notes_on_the_results": {"notes": ["At their nearest, the two edges' k-points lie 0.09 Å⁻¹ apart.", "Both edges belong to the majority spin.", "HSE06 with spin–orbit coupling isn't set up here for magnets. The change that the coupling makes in r²SCAN would leave a gap of 2.74 eV, but what it does to this partly filled shell there needn't hold in HSE06.", "The remaining notes are on the crystal's structure and ground state.", "The magnetic order is undecided, since the lowest states are too close to rank with confidence."]}, "run_times": {"this_property": ["HSE06 single point with band energies (24 atoms, 16 k-points, bands at 5 k-points, spin-polarised): 69 min on 16 vCPUs (AMD EPYC)."]}}